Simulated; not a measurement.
{"formula": "Ca2SiO4", "space_group": "Pnma", "property": "relaxed structure and formation energy", "method": {"name": "r²SCAN", "program": "dft", "known_error": "On oxides and halides in our tests, it missed measured formation enthalpies by 0.07 eV per atom and volumes by 1% on average. Its competing phases and elements may have used any of our builds. Put on one zero, their energies agreed within 0.13 meV per atom in nine of ten, but about one magnetic run in fifty ended in another state."}, "notes": ["A learned potential took the relaxation's first steps, and DFT finished it. No distortion of lower symmetry was looked for, except any that an order of spins or orbitals brings, so the crystal may be unstable against one.", "The hull is built from a list of measured and predicted phases of these elements, in the same method. Most of those were relaxed by a learned potential and then loosely by DFT, which in a few left the potential's cell as it was.", "A label such as Ca1 counts that element's sites, in the structure's order.", "A crystal with this formula and space group has been made, but this one began from another, predicted structure, and needn't have the same arrangement of atoms.", "The formation energy is relative to fcc Ca, diamond Si and O₂ molecules.", "The gap in r²SCAN is typically 20 to 30% too narrow, by our tests."], "values": {"formation_energy_eV_per_atom": -3.287, "energy_above_hull_meV_per_atom": 40, "cohesive_energy_eV_per_atom": 6.17, "band_gap_eV": 5.21, "gap_is_direct": true, "least_direct_gap_eV": 5.21, "density_g_per_cm3": 3.15, "volume_Å3_per_atom": 12.99, "magnetic_order": "none", "dimensions_of_bonding": 3, "is_polar": false, "nearest_neighbours_Å": {"Si–O": 1.62, "Ca–O": 2.26}, "neighbours": {"Ca1": "6 O (2 at 2.26, 2 at 2.31 and 2 at 2.46 Å) [CaO₆ octahedron, angles 82 to 98°]", "Ca2": "7 O (4 at 2.32 to 2.45 and 3 at 2.89 to 3.04 Å) [1 more O at 3.15 Å]", "Si": "4 O (2 at 1.62 and 2 at 1.65 Å) [SiO₄ tetrahedron]", "O1": "1 Si at 1.65 Å and 4 Ca (2 at 2.31, 1 at 2.45 and 1 at 2.89 Å)", "O2": "1 Si at 1.65 Å and 3 Ca (1 at 2.34 and 2 at 2.46 Å)", "O3": "1 Si at 1.62 Å and 3 Ca (1 at 2.26, 1 at 2.32 and 1 at 3.04 Å)"}, "shortest_distances_of_other_pairs_Å": {"Ca–Si": 3.13, "Ca–Ca": 3.48}, "lowest_mixture_of_other_formulas": [{"formula": "Ca8Si5O18", "space_group": "Pbcn", "share_of_atoms": 0.633, "formation_energy_eV_per_atom": -3.312, "structure_is_from": "the Materials Project"}, {"formula": "Ca3SiO5", "space_group": "P-1", "share_of_atoms": 0.367, "formation_energy_eV_per_atom": -3.287, "structure_is_from": "the Materials Project"}], "energy_above_that_mixture_meV_per_atom": 16}, "measured": ["Measured: density 2.96 g/cm³ (γ, powder, X-ray diffraction).", "Measured: density 2.969 g/cm³ (olivine, X-ray cell).", "Measured: formation enthalpy -539 kcal/mol (γ, single crystal, 298 K).", "Measured: formation enthalpy -2328.4 kJ/mol (olivine, 298 K).", "Measured: volume 14.02 Å³/atom (diffraction).", "Measured: volume 13.72 Å³/atom (diffraction).", "Measured: volume 13.81 Å³/atom (diffraction)."], "structure": {"cell": {"a": 9.698, "b": 7.015, "c": 5.345}, "sites": [["Ca", "4a", 0, 0, 0], ["Ca", "4c", 0.151, 0.25, 0.4904], ["Si", "4c", 0.3211, 0.25, 0.9917], ["O", "4c", 0.1527, 0.25, 0.9492], ["O", "4c", 0.3653, 0.25, 0.2892], ["O", "8d", 0.1181, 0.5609, 0.356]], "relaxed_in": "r²SCAN", "before_relaxation": {"source": "a calculated one from the Materials Project", "space_group": "Pnma", "cell": {"a": 9.832, "b": 7.058, "c": 5.401}, "sites": [["Ca", "4a", 0, 0, 0], ["Ca", "4c", 0.1544, 0.25, 0.4904], ["Si", "4c", 0.3214, 0.25, 0.9902], ["O", "4c", 0.1534, 0.25, 0.9467], ["O", "4c", 0.3651, 0.25, 0.2879], ["O", "8d", 0.1184, 0.56, 0.3545]]}}, "notes_on_the_results": {"notes": ["Through its 6 O, Ca1 shares edges with 6 Ca, and corners with 2 Ca (Ca–O–Ca 105°) and 6 Si. Through its 7 O, Ca2 shares edges with 6 Ca and 2 Si, and corners with 4 Ca and 3 Si. Through its 4 O, Si shares edges with 2 Ca, and corners with 9 Ca.", "The crystal lies 40 meV per atom above another structure of this formula, a measured one (COD 9014595) in space group Pnma too but with its atoms arranged differently. That structure has a formation energy of −3.327 eV per atom and 13.7 Å³ per atom, and is listed with 28 atoms in its primitive cell. On its own mesh of k-points, that structure's gap is 4.8 eV in r²SCAN.", "No moments survive from a start with parallel spins.", "The band gap is direct, at Γ."]}, "run_times": {"relaxation_and_ground_state": ["The learned potential PET-MAD, first guess at the structure, which DFT may not use (28 atoms): 18 s on 4 vCPUs (AMD EPYC).", "r²SCAN single point (28 atoms, 36 k-points, spin-polarised): 20 s on 4 vCPUs (AMD EPYC).", "r²SCAN single point (28 atoms, 120 k-points): 11 s on 16 vCPUs (AMD EPYC).", "r²SCAN relaxation (28 atoms, 36 k-points, 5 steps): 10 s on 16 vCPUs (AMD EPYC).", "r²SCAN single point with band energies (28 atoms, 36 k-points, bands at 54 k-points): 14 s on 16 vCPUs (AMD EPYC).", "r²SCAN single point with band energies (28 atoms, 36 k-points, bands at 4 k-points): 12 s on 4 vCPUs (AMD EPYC).", "Together these used 13 vCPU-minutes."]}}